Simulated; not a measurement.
{"formula": "Mn2(HPO3)F2", "space_group": "Pnma", "property": "magnetocrystalline anisotropy and orbital moments", "method": {"name": "r²SCAN with spin–orbit coupling, in the projected form, by second variation, without the spins' canting", "program": "dft", "known_error": "On insulators with first-row d³ or high-spin d⁵ ions in our tests, it missed the measured anisotropy by up to 0.35 meV per magnetic atom. On eight of those in the DFT code, second variation missed by up to 0.13 meV, which was half of that crystal's measured value, and gave the wrong sign for one with a tiny anisotropy. r²SCAN has no unique form for spins that can tilt. On 60 random magnets with small cells, in the DFT code but with older PAW data and coarser k-meshes, the spin–orbit part in its multicollinear form, which we trust less, differed from the projected form's by a median of 21%, and had the other sign for 6."}, "notes": ["The anisotropy is for 0 K, and includes the dipolar energy.", "An element's sites are numbered as they come in the structure.", "The remaining notes are on the crystal's structure and ground state.", "In our tests on oxides of divalent Mn or Ni, the gap in r²SCAN with a U was mostly too narrow, by up to 1.8 eV.", "r²SCAN+U can choose the wrong magnetic order, or give one to a crystal that really has none."], "caution": "Some of these results are doubtful; see the notes after them.", "structure": {"cell": {"a": 7.586, "b": 10.234, "c": 5.53}, "sites": [["Mn", "8d", 0.0978, 0.0616, 0.2508], ["H", "4c", 0.2632, 0.25, 0.6865], ["P", "4c", 0.3356, 0.25, 0.9179], ["O", "4c", 0.1819, 0.25, 0.1012], ["O", "8d", 0.0518, 0.6265, 0.4419], ["F", "8d", 0.1547, 0.5453, 0.9277]], "relaxed_in": "r²SCAN+U (U = 1.7 eV on Mn)", "starting_structure": "a measured one from the Crystallography Open Database"}, "values": {"anisotropy_constant_MJ_per_m3": 0.15, "anisotropy_energy_meV_per_magnetic_atom": 0.049, "easy_axis": "c", "hard_axis": "a", "direction_is_clear_of_the_known_error": false}, "ground_state": {"method": "r²SCAN+U", "program": "dft", "energy_above_hull_meV_per_atom": 0, "magnetic_order": "antiferromagnetic"}, "notes_on_the_results": {"notes": ["In the calculated order, spins are parallel out to 3.38 Å, and opposed in all of the Mn–Mn pairs at 3.79 Å and in all at 3.82 Å. The real crystal's pattern can be another.", "Spin–orbit coupling is added to the collinear state by second variation. In r²SCAN the spin moments within atomic spheres are Mn ±4.24, O2 ±0.04 μB. This calculation leaves out the U, so its moments and gap differ from the ground state's. Without spin–orbit coupling, and on a rough k-mesh, the gap is about 3.9 eV.", "The easiest direction comes out as c. Spins along b cost 0.049 meV per magnetic atom more, and along a, the hardest, 0.098. The barrier between the first two is K = 0.146 MJ/m³. K is less than semilocal functionals usually miss by in an insulator, so which direction is easier isn't settled.", "In meV per magnetic atom, the energy along b less that along c is made of −0.008 from spin–orbit coupling in second variation and +0.057 from the dipolar fields between the atoms (without a sample's shape). Half the change in each element's spin–orbit energy is Mn −0.002, H +0.000, P −0.001, O +0.001, F −0.005. That splits what two elements cause together equally between them, and would add up to the first part if second order were exact.", "Orbital moments projected on orthogonalised (Löwdin) atomic orbitals are all under 0.002 μB.", "The dipolar part is summed over the spin density of the run without spin–orbit coupling. It leaves out each atom's field on itself, taking an atom to be all the points that lie nearest to it. With touching spheres as the atoms, it would be +0.052 meV per magnetic atom, in place of +0.057.", "In its projected form, r²SCAN sees the spin density only along the direction that is being tested, so a tilt of the spins away from that direction has no exchange field. Symmetry lets the spins cant when they lie along some of these directions. The projected form leaves out the energy of that canting, which can exceed the whole anisotropy, and reverse its sign. Second variation in the multicollinear form, which includes canting but can also give an ion a false anisotropy, above all one of spin ½, would make the whole energy along b less that along c +0.048 meV per magnetic atom, in place of +0.049.", "The finest k-mesh has 192 points, with a smearing of 0.05 eV. The directions are compared by their free energies at that smearing. The PAW data and the cutoff, of 627 eV, are the defaults of the DFT code."]}, "run_times": {"this_property": ["r²SCAN single point (36 atoms, 24 k-points, spin-polarised): 20 s on 8 vCPUs (Intel Xeon).", "NumPy and SciPy, dipolar sum over the spin density: 28 s on 8 vCPUs (Intel Xeon).", "r²SCAN single point with force-theorem magnetic anisotropy, continued from the converged state, 3 runs (36 atoms, 24 k-points, spin-polarised): from 72 s to 3.2 min (192-point k-mesh for the non-self-consistent bands) on 8 vCPUs (Intel Xeon), summing to 7.4 min.", "Together these used 66 vCPU-minutes."]}}